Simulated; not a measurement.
{"series": "cyclo[CH(O)CHCHCHCH]* → cyclo[CCH(O)CHCHCH]* + H*, on the clean faces of conductors", "what_changes": "the face", "about": "These values are gathered from the members' own records, and the series may have further members that aren't given here. A pair of members is compared in the methods that have both. The methods disagree on it if two put it in opposite orders, each by more than any stated margin, and it's otherwise too close to tell if one is within that margin. Signs are counted likewise. A percentage is null where the mean size is within the margin. Agreement between methods doesn't show that they're right.", "quantities": [{"quantity": "the reaction's energy, in eV", "methods_and_checks": ["Plane-wave PAW DFT. rev-vdW-DF2 made the structures and vibrations, from starts that learned potentials proposed, and r²SCAN+rVV10, optB88-vdW and RPBE are single points on those structures. optB88-vdW is close kin to rev-vdW-DF2, so their agreement shows little, and RPBE has no dispersion, so it binds large fragments too weakly. A star marks what is adsorbed. Each fragment is alone in its cell on a clean face, where a film that grows is crowded and rough. Energies are electronic, with no zero-point energy unless they say so. Against 9 binding energies of H, O and small molecules on Ru, Rh and Ir, derived from measurements, the mean absolute error was 0.33 eV (29% of the mean size) in rev-vdW-DF2, 0.49 (43%) in r²SCAN+rVV10, 0.33 (29%) in optB88-vdW and 0.29 (25%) in RPBE. In rev-vdW-DF2, all of them were too strong. RPBE's error is mostly that of NH₃ and two alkanes, which it binds too weakly or not at all. In rev-vdW-DF2, 7 differences between them of over 0.2 eV (0.61 on average) were 25% off, and 100% had the right sign. So rev-vdW-DF2 missed our pass mark (0.2 eV and 25%, with differences under 50% off and 85% right in sign). Trends between faces are barely tested. No measured case had a halogen, a precursor or a large ligand, or was on Mo or a compound."], "members": [{"member": "Rh(211)", "rev-vdW-DF2": 0.01, "r²SCAN+rVV10": -0.16, "optB88-vdW": 0.14, "RPBE": 0.62}, {"member": "Ru(10-15)", "rev-vdW-DF2": -0.15, "r²SCAN+rVV10": -0.27, "optB88-vdW": -0.02, "RPBE": 0.4}], "agreement": {"margin": 0.05, "all methods but RPBE": {"on_each_member's_sign": {"agree": 0, "disagree": 1, "too_close_to_tell": 1}, "on_each_pair's_order": {"agree": 1, "disagree": 0}}, "all methods": {"on_each_member's_sign": {"agree": 0, "disagree": 2}, "on_each_pair's_order": {"agree": 1, "disagree": 0}}, "r²SCAN+rVV10 against rev-vdW-DF2": {"on_each_member's_sign": {"agree": 1, "disagree": 0, "too_close_to_tell": 1}, "on_each_pair's_order": {"agree": 1, "disagree": 0}, "mean_difference": -0.145, "mean_absolute_difference_as_percent_of_the_mean_size": 181.3, "mean_absolute_difference_in_changes_between_members_as_percent_of_their_mean_size": 31.2}, "optB88-vdW against rev-vdW-DF2": {"on_each_member's_sign": {"agree": 0, "disagree": 0, "too_close_to_tell": 2}, "on_each_pair's_order": {"agree": 1, "disagree": 0}, "mean_difference": 0.13, "mean_absolute_difference_as_percent_of_the_mean_size": 162.5, "mean_absolute_difference_in_changes_between_members_as_percent_of_their_mean_size": 0.0}, "RPBE against rev-vdW-DF2": {"on_each_member's_sign": {"agree": 0, "disagree": 1, "too_close_to_tell": 1}, "on_each_pair's_order": {"agree": 1, "disagree": 0}, "mean_difference": 0.58, "mean_absolute_difference_as_percent_of_the_mean_size": 725.0, "mean_absolute_difference_in_changes_between_members_as_percent_of_their_mean_size": 37.5}}}, {"quantity": "the barrier, as the rise from the reactants to the highest of them, the top and the products, in eV", "methods_and_checks": ["Plane-wave PAW DFT. rev-vdW-DF2 made the structures and vibrations, from starts that learned potentials proposed, and r²SCAN+rVV10, optB88-vdW and RPBE are single points on those structures. optB88-vdW is close kin to rev-vdW-DF2, so their agreement shows little, and RPBE has no dispersion, so it binds large fragments too weakly. A star marks what is adsorbed. Each fragment is alone in its cell on a clean face, where a film that grows is crowded and rough. Energies are electronic, with no zero-point energy unless they say so. Against 15 barriers of small molecules on Ru, Rh, Ir and NiAl, derived from measurements (three are those of functionals that match molecular beams, one of them RPBE), the mean absolute error was 0.41 eV (46% of the mean size) in rev-vdW-DF2, 0.50 (55%) in r²SCAN+rVV10, 0.35 (39%) in optB88-vdW and 0.16 (18%) in RPBE. On average rev-vdW-DF2 put the 7 from the gas 0.56 eV (77%) too low, the 5 splittings on the surface 0.29 eV (31%) too low and the 3 recombinations 0.28 eV (22%) too high. In rev-vdW-DF2, 29 differences between them of over 0.2 eV (0.87 on average) were 58% off, and 86% had the right sign. So rev-vdW-DF2 missed our pass mark (0.2 eV and 25%, with differences under 50% off and 85% right in sign). RPBE met it. Trends between faces are barely tested. No measured case had a halogen, a precursor or a large ligand, or was on Mo or a silicide."], "members": [{"member": "Rh(211)", "rev-vdW-DF2": 0.64, "r²SCAN+rVV10": 0.53, "optB88-vdW": 0.79, "RPBE": 1.26}, {"member": "Ru(10-15)", "rev-vdW-DF2": 0.52, "r²SCAN+rVV10": 0.46, "optB88-vdW": 0.68, "RPBE": 1.09}], "agreement": {"margin": 0.05, "all methods but RPBE": {"on_each_member's_sign": {"agree": 2, "disagree": 0}, "on_each_pair's_order": {"agree": 1, "disagree": 0}}, "all methods": {"on_each_member's_sign": {"agree": 2, "disagree": 0}, "on_each_pair's_order": {"agree": 1, "disagree": 0}}, "r²SCAN+rVV10 against rev-vdW-DF2": {"on_each_member's_sign": {"agree": 2, "disagree": 0}, "on_each_pair's_order": {"agree": 1, "disagree": 0}, "mean_difference": -0.085, "mean_absolute_difference_as_percent_of_the_mean_size": 14.7, "mean_absolute_difference_in_changes_between_members_as_percent_of_their_mean_size": 41.7}, "optB88-vdW against rev-vdW-DF2": {"on_each_member's_sign": {"agree": 2, "disagree": 0}, "on_each_pair's_order": {"agree": 1, "disagree": 0}, "mean_difference": 0.155, "mean_absolute_difference_as_percent_of_the_mean_size": 26.7, "mean_absolute_difference_in_changes_between_members_as_percent_of_their_mean_size": 8.3}, "RPBE against rev-vdW-DF2": {"on_each_member's_sign": {"agree": 2, "disagree": 0}, "on_each_pair's_order": {"agree": 1, "disagree": 0}, "mean_difference": 0.595, "mean_absolute_difference_as_percent_of_the_mean_size": 102.6, "mean_absolute_difference_in_changes_between_members_as_percent_of_their_mean_size": 41.7}}}]}